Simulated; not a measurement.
{"formula": "MgScAlO4", "space_group": "R3m", "property": "band gap under pressure", "method": {"name": "r²SCAN, from cells of slightly less and more volume with the shape and atoms relaxed, at 0 K", "program": "dft", "known_error": "In our tests of r²SCAN on nine mostly stiff crystals without moments, the gap's dE/d ln V was on average 1.0 eV from the measured one and its dE/dP 7 meV per GPa, though a soft crystal's error per GPa can be many times that."}, "notes": ["The remaining notes are on the crystal's structure and ground state.", "The gap in r²SCAN is typically 20 to 30% too narrow, by our tests."], "caution": "Some of these results are doubtful; see the notes after them.", "structure": {"cell": {"a": 3.241, "c": 24.816}, "sites": [["Mg", "3a", 0, 0, 0], ["Sc", "3a", 0, 0, 0.2125], ["Al", "3a", 0, 0, 0.4301], ["O", "3a", 0, 0, 0.0959], ["O", "3a", 0, 0, 0.355], ["O", "3a", 0, 0, 0.5046], ["O", "3a", 0, 0, 0.9203]], "relaxed_in": "r²SCAN", "starting_structure": "a calculated one from the Materials Project"}, "values": {"gap_slope_with_pressure_meV_per_GPa": null, "gap_slope_with_log_volume_eV": null, "least_direct_gap_slope_with_log_volume_eV": -6.65, "hydrostatic_bulk_modulus_GPa": 180}, "measured": ["Measured on ScAlMgO4 (rhombohedral YbFe2O4-type layered, R-3m): bulk modulus 143 GPa (300 K, high-pressure synchrotron powder XRD)."], "ground_state": {"method": "r²SCAN", "program": "dft", "energy_above_hull_meV_per_atom": 54, "band_gap_eV": 5.07, "magnetic_order": "none"}, "notes_on_the_results": {"notes": ["With 2% less and more volume (steps of 0.02 in ln V), and the shape and atoms relaxed, the pressure changes by +3.75 and −3.46 GPa, which is a bulk modulus of 180 GPa. Each 1% of volume changes a by 0.32% and c by 0.36%.", "The r²SCAN gap changes by +67 meV when squeezed and by −111 meV when stretched. Those make no single slope, as the bottom of the conduction bands moves to another k-point when stretched. The squeezed side alone gives a dE/d ln V of −3.34 eV and the stretched side −5.57, and neither counts as a result.", "The least direct gap changes by +133 meV when squeezed and by −133 meV when stretched, so its dE/d ln V is −6.65 eV and its dE/dP is 36.9 meV per GPa."]}, "run_times": {"this_property": ["r²SCAN relaxation in a fixed cell, 5 runs (7 atoms, 675 k-points): from 14 s (5 steps) to 19 s (4 steps) on 4 vCPUs, summing to 80 s.", "r²SCAN single point with band energies, 3 runs (7 atoms, 121 k-points): from 7 s (bands at 59 k-points) to 8 s (bands at 58 k-points) on 4 vCPUs (AMD EPYC), summing to 23 s.", "Together these used 6.9 vCPU-minutes."]}}